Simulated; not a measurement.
{"formula": "MgZrPd2Sb2", "space_group": "I-42d", "property": "effective masses", "method": {"name": "r²SCAN without spin–orbit coupling or phonons, as the bare bands' conductivity masses, averaged over each edge's carriers at 300 K", "program": "The DFT code and BoltzTraP2 26.3.1", "known_error": "In our tests against HSE06 with spin–orbit coupling, r²SCAN's mean masses were 8% off for the electrons of 12 semiconductors and 13% off for the holes of nine, which were mostly too light."}, "notes": ["A carrier's mass is the harmonic mean over directions.", "The distance to the next band is the least at one k-point, among the states within 0.1 eV of the edge.", "Coordinates of k are in the reciprocal axes of the conventional cell."], "caution": "The crystal's structure or ground state is in some doubt; see the notes after the results.", "structure": {"cell": {"a": 6.329, "c": 12.722}, "sites": [["Mg", "4a", 0, 0, 0], ["Zr", "4b", 0, 0, 0.5], ["Pd", "8d", 0.2576, 0.25, 0.125], ["Sb", "8c", 0, 0, 0.2469]], "relaxed_in": "r²SCAN", "starting_structure": "a calculated one from the Open Quantum Materials Database"}, "values": {"electron_mass_mₑ": 0.75, "electron_masses_by_direction_mₑ": {"in the ab plane": 0.51, "along c": 9.0}, "electron_density_of_states_mass_mₑ": 2.0, "effective_density_of_conduction_states_at_300_K_per_cm3": 7e+19, "conduction_bottom_at": "near k = (0, 0, 0.51)", "distance_to_the_next_conduction_band_eV": 0.0, "hole_mass_mₑ": 0.35, "hole_masses_by_direction_mₑ": {"in the ab plane": 0.38, "along c": 0.29}, "hole_density_of_states_mass_mₑ": 0.32, "effective_density_of_valence_states_at_300_K_per_cm3": 4.5e+18, "valence_top_at": "Γ", "distance_to_the_next_valence_band_eV": 0.13}, "ground_state": {"method": "r²SCAN", "program": "dft", "energy_above_hull_meV_per_atom": 0, "magnetic_order": "none"}, "notes_on_the_results": {"notes": ["The conduction band comes within 0.02 eV of its bottom at Γ too.", "The remaining notes are on the crystal's structure and ground state.", "Without spin–orbit coupling, a narrow gap in r²SCAN of a compound of Sb, Te, Hg or Tl can be too wide as well as too narrow."]}, "run_times": {"this_property": ["r²SCAN single point with band energies, 2 runs (12 atoms, 5×5×5 k-mesh): 18 s (bands at 1 k-point) and 29 s (bands at 27 k-points) on 4 vCPUs (AMD EPYC).", "r²SCAN single point with band energies, 5 runs (12 atoms, 5×5×5 k-mesh): from 19 s (bands at 139 k-points) to 31 s (bands at 320 k-points) on 16 vCPUs (AMD EPYC), summing to 2.1 min.", "BoltzTraP2, band interpolation and Boltzmann transport (12 atoms, 7 bands, 628 irreducible k-points): 13 s on 4 vCPUs (AMD EPYC).", "Together these used 38 vCPU-minutes."]}}